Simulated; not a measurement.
{"formula": "LiAuIn2Se4", "space_group": "I-42m", "property": "relaxed structure and formation energy", "method": {"name": "r²SCAN+rVV10", "program": "dft"}, "notes": ["A learned potential took the relaxation's first steps, and DFT finished it. No distortion of lower symmetry was looked for, except any that an order of spins or orbitals brings, so the crystal may be unstable against one.", "The values with spin–orbit coupling rest on a further run, with no atom moved. All the others leave it out.", "The hull is built from a list of measured and predicted phases of these elements, in the same method. Most of those were relaxed by a learned potential and then loosely by DFT, which in a few left the potential's cell as it was.", "In our tests the cohesive energies of 22 transition metals missed by 0.4 eV per atom on average, and a compound carries its elements' errors in proportion.", "The formation energy is relative to bcc Li, fcc Au, fcc In and trigonal Se.", "Our list of phases has no other structure of this formula, so none was compared."], "caution": "Some of these results are doubtful; see the notes after them.", "structure": {"cell": {"a": 5.876, "c": 12.187}, "sites": [["Li", "2a", 0, 0, 0], ["Au", "2b", 0, 0, 0.5], ["In", "4d", 0, 0.5, 0.25], ["Se", "8i", 0.2422, 0.2422, 0.1214]], "relaxed_in": "r²SCAN+rVV10", "before_relaxation": {"source": "a calculated one from the Alexandria database", "space_group": "I-42m", "cell": {"a": 5.968, "c": 12.408}, "sites": [["Li", "2a", 0, 0, 0], ["Au", "2b", 0, 0, 0.5], ["In", "4d", 0, 0.5, 0.25], ["Se", "8i", 0.2437, 0.2437, 0.1216]]}}, "values": {"formation_energy_eV_per_atom": -0.674, "energy_above_hull_meV_per_atom": 63, "cohesive_energy_eV_per_atom": 3.37, "band_gap_eV": 0.62, "gap_is_direct": true, "least_direct_gap_eV": 0.62, "density_g_per_cm3": 5.92, "volume_Å3_per_atom": 26.3, "magnetic_order": "none", "formation_energy_with_spin_orbit_eV_per_atom": -0.669, "band_gap_with_spin_orbit_eV": 0.58, "least_direct_gap_with_spin_orbit_eV": 0.58, "dimensions_of_bonding": 3, "is_polar": false, "nearest_neighbours_Å": {"Li–Se": 2.5, "Au–Se": 2.6, "In–Se": 2.6}, "neighbours": {"Li": "4 Se at 2.50 Å [LiSe₄ tetrahedron]", "Au": "4 Se at 2.60 Å [AuSe₄ tetrahedron]", "In": "4 Se at 2.60 Å [InSe₄ tetrahedron]", "Se": "1 Li at 2.50 Å, 2 In at 2.60 Å and 1 Au at 2.60 Å"}, "lowest_mixture_of_other_formulas": [{"formula": "LiIn5Se8", "space_group": "F-43m", "share_of_atoms": 0.438, "formation_energy_eV_per_atom": -0.779, "structure_is_from": "Alexandria"}, {"formula": "LiInSe2", "space_group": "I-42d", "share_of_atoms": 0.375, "formation_energy_eV_per_atom": -1.027, "structure_is_from": "the Materials Project"}, {"formula": "AuSe", "space_group": "C2/m", "share_of_atoms": 0.125, "formation_energy_eV_per_atom": -0.088, "structure_is_from": "the Materials Project"}, {"formula": "Au", "share_of_atoms": 0.062}], "energy_above_that_mixture_meV_per_atom": 63}, "notes_on_the_results": {"notes": ["With a gap as narrow as this crystal's, r²SCAN+rVV10 can put the wrong valley lowest, as it does in Ge.", "Through its 4 Se, Li shares corners with 4 Au and 8 In. Through its 4 Se, Au shares corners with 4 Li and 8 In. Through its 4 Se, In shares corners with 4 Li, 4 Au and 4 In (In–Se–In 106°).", "No moments survive from a start with parallel spins.", "The band gap is direct, at Γ.", "At its size, the gap in r²SCAN+rVV10 is typically 20 to 40% too narrow, by our tests, and can be under half the real one."], "on_the_method": {"known_error": "On compounds with a large volume per atom in our tests, it missed measured formation enthalpies by 0.06 eV per atom and volumes by 1.7% on average. Its competing phases and elements may have used any of our builds. Put on one zero, their energies agreed within 0.13 meV per atom in nine of ten, but about one magnetic run in fifty ended in another state."}}, "run_times": {"relaxation_and_ground_state": ["The learned potential PET-MAD, first guess at the structure, which DFT may not use (8 atoms): 9 s on 4 vCPUs (AMD EPYC).", "r²SCAN+rVV10 single point, 4 runs (8 atoms): from 10 s (75 k-points) to 22 s (256 k-points) on 4 vCPUs (Intel Xeon), summing to 65 s.", "r²SCAN+rVV10 relaxation (8 atoms, 5×5×5 k-mesh, 6 steps): 26 s on 4 vCPUs (Intel Xeon).", "r²SCAN+rVV10 single point with band energies, 2 runs (8 atoms, 147 k-points): 14 s (bands at 3 k-points) and 34 s (bands at 70 k-points) on 4 vCPUs (Intel Xeon).", "r²SCAN+rVV10+SOC single point with band energies (8 atoms, 75 k-points, bands at 8 k-points): 13 s on 16 vCPUs (Intel Xeon).", "Together these used 13 vCPU-minutes."]}}